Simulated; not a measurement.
{"formula": "V2Ir3Pt", "space_group": "Cmmm", "property": "magnetic ground state among collinear orders", "method": {"name": "r²SCAN", "program": "dft", "known_error": "On metals of V to Ni other than oxides and halides in our tests, it told rightly whether a magnet has a net moment or is an antiferromagnet in 82 of 96, made strong magnets' net moments 14% too large on average, and gave moments to 13 of 22 that have no magnetic order. Its competing phases and elements may have used any of our builds. Put on one zero, their energies agreed within 0.13 meV per atom in nine of ten, but about one magnetic run in fifty ended in another state."}, "notes": ["The moments are spins alone, and a site's is that within a sphere whose radius is about 0.4 of its atom's shortest bond.", "A label such as Ir1 counts that element's sites, in the structure's order.", "The values with spin–orbit coupling rest on a further run, with no atom moved and the spins started along c. All the others leave it out.", "The polarisation is averaged over about 0.1 eV.", "Moments that are too large can reverse the polarisation's sign, as they do in iron.", "In our tests r²SCAN made most magnetic metals' net moments too large, a few by over half. A weak moment can be several times too large, and even a large one may not be real."], "caution": "Some of these results are doubtful; see the notes after them.", "structure": {"cell": {"a": 3.865, "b": 11.608, "c": 3.741}, "sites": [["V", "4i", 0, 0.3344, 0], ["Ir", "2c", 0.5, 0, 0.5], ["Ir", "4j", 0, 0.1688, 0.5], ["Pt", "2a", 0, 0, 0]], "relaxed_in": "r²SCAN", "starting_structure": "a calculated one from the Alexandria database"}, "values": {"magnetic_order": "ferromagnetic", "kind_of_order_is_decided_in_this_method": true, "net_moment_μB_per_formula_unit": 1.46, "magnetisation_T": 0.2, "site_moments_μB": {"V": 0.84, "Ir1": -0.1, "Ir2": -0.11, "Pt": -0.05}, "spin_polarisation_at_fermi_level_percent": 41, "with_spin_orbit": {"sizes_of_spin_moments_μB": {"V": 0.83}, "net_spin_moment_μB_per_formula_unit": 1.44}, "without_it_on_the_same_k_points": {"sizes_of_spin_moments_μB": {"V": 0.84}, "net_spin_moment_μB_per_formula_unit": 1.46}, "list_of_orders": [{"order": "parallel spins", "energy_meV_per_magnetic_atom": 0}, {"order": "spins opposed in none of the V–V pairs at 2.75 Å, all at 3.74 Å and all at 3.84 Å", "energy_meV_per_magnetic_atom": 11.2}, {"order": "spins opposed in none of the V–V pairs at 2.75 Å, all at 3.74 Å and none at 3.84 Å", "energy_meV_per_magnetic_atom": 11.7}, {"order": "spins opposed in none of the V–V pairs at 2.75 Å, none at 3.74 Å and all at 3.84 Å", "energy_meV_per_magnetic_atom": 12.7}, {"order": "spins opposed in all of the V–V pairs at 2.75 Å, none at 3.74 Å and none at 3.84 Å (0.2 μB on V)", "energy_meV_per_magnetic_atom": 52}]}, "ground_state": {"method": "r²SCAN", "program": "dft", "energy_above_hull_meV_per_atom": 75}, "notes_on_the_results": {"notes": ["By their coarse meshes of k-points, the list's energies can be several meV off.", "This is the lowest state found from 13 collinear starts. The list's distances and energies, per V, are from rougher runs with fewer k-points, on the structure relaxed from parallel spins. With the two compared states relaxed and with the full k-points, the best other state lies 10.7 meV per V higher. The list leaves out further states, from +38 up."]}}